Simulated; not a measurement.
{"formula": "LaY2Ru", "space_group": "Pnma", "property": "magnetic ground state among collinear orders", "method": {"name": "r²SCAN", "program": "dft", "known_error": "On metals with no moment on V to Ni or in an f shell in our tests, it told rightly whether a magnet has a net moment or is an antiferromagnet in 4 of 7, gave moments to 7 of 18 that have no magnetic order, and made weak magnets' moments several times too large. Its competing phases and elements may have used any of our builds. Put on one zero, their energies agreed within 0.13 meV per atom in nine of ten, but about one magnetic run in fifty ended in another state."}, "notes": ["The moments are spins alone, and a site's is that within a sphere whose radius is about 0.4 of its atom's shortest bond.", "The polarisation is averaged over about 0.1 eV.", "This is the lowest state found from nine collinear starts."], "caution": "Some of these results are doubtful; see the notes after them.", "structure": {"cell": {"a": 7.242, "b": 9.536, "c": 6.574}, "sites": [["La", "4c", 0.0607, 0.25, 0.1288], ["Y", "8d", 0.1697, 0.067, 0.6719], ["Ru", "4c", 0.3727, 0.25, 0.9679]], "relaxed_in": "r²SCAN", "starting_structure": "a calculated one from the Alexandria database"}, "values": {"magnetic_order": "ferromagnetic", "kind_of_order_is_decided_in_this_method": false, "net_moment_μB_per_formula_unit": 0.24, "magnetisation_T": 0.025, "site_moments_μB": {"Y": 0.04}, "spin_polarisation_at_fermi_level_percent": 13}, "ground_state": {"method": "r²SCAN", "program": "dft", "energy_above_hull_meV_per_atom": 0}, "notes_on_the_results": {"notes": ["Its moments are too faint for the states to be ranked, so the kind of order isn't decided.", "DFT often gives a metal weak moments that the real one lacks, so this one's may not be real."]}}